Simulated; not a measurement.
{"formula": "NbCuGe", "space_group": "I4/mmm", "property": "optical response and colour of a metal", "method": {"name": "r²SCAN", "program": "dft", "known_error": "In our tests on 21 metals, its reflectance near 633 nm missed the measured one by 4 percentage points in the median, but by 19 to 28 in copper, TiN and AuAl₂, and in an earlier test by 38 in VN."}, "notes": ["The spectrum is that of independent particles, without local fields or spin–orbit coupling. The free electrons' damping isn't calculated, but taken as 0.1 eV. The transitions between bands are smeared by 0.1 eV, and their lifetimes, which would smooth peaks and dips, are left out.", "A reflectance is a flat surface's at normal incidence, and the colour is that of its mirror reflection in daylight. They and ε are means over polarisations. The film is free-standing and has that mean ε, and the sunlight is AM1.5G. The sphere is far smaller than the wavelength, and a value for a range is a mean over photon energy.", "r²SCAN puts the filled d bands of Cu too high, so any transitions from them begin too low, in a true metal by some tenths of an eV.", "The lowest plasmon is taken as the first energy at which ε₁ rises through zero with an ε₂ under 2, or under 5 if that zero is sharp. The strongest peak of energy loss can lie far higher. Over 8 eV ε₁ often grazes zero, so the plasmon can be many eV wide, and another zero could have counted. Its energy hasn't been tested against measurement."], "structure": {"cell": {"a": 3.644, "c": 13.333}, "sites": [["Nb", "4e", 0, 0, 0.1762], ["Cu", "4c", 0, 0.5, 0], ["Ge", "4e", 0, 0, 0.3738]], "relaxed_in": "r²SCAN", "starting_structure": "a calculated one from the Alexandria database"}, "values": {"unscreened_plasma_energy_of_free_electrons_eV": 3.16, "least_unscreened_plasma_energy_over_polarisations_eV": 2.86, "polarisation_of_plasmon_and_onset": "across c", "lowest_plasmon_eV": 18.97, "interband_onset_eV": null, "reflectance_percent": {"450 nm": 46, "550 nm": 51, "633 nm": 53, "650 nm": 53}, "permittivity_at_633_nm": {"ε1": 2.6, "ε2": 21}, "interband_ε2": {"0.5 eV": 41, "0.75 eV": 53, "1 eV": 41, "1.25 eV": 29, "1.5 eV": 25, "2 eV": 20, "3 eV": 17, "5 eV": 10}, "colour_CIELAB": {"L*": 76, "a*": 0, "b*": 4, "C*": 4}, "sunlight_absorbed_by_an_opaque_piece_percent": 45, "daylight_through_a_10_nm_film_percent": 24, "width_of_hyperbolic_range_eV": 0.0, "absorption_of_a_small_sphere_in_water_um2_per_um3": {"400 to 700 nm": 13, "700 to 1350 nm": 4.8}, "mean_interband_ε2_from_800_to_2500_nm": 38}, "ground_state": {"method": "r²SCAN", "program": "dft", "energy_above_hull_meV_per_atom": 14, "magnetic_order": "none"}, "notes_on_the_results": {"notes": ["The free electrons' plasma energy is 3.16 eV (3.3 across c and 2.9 along c). The plasmon is given for light polarised across c, where the crystal conducts best. That polarisation's ε₁ first rises through zero at 0.44 eV, but with an ε₂ of 45 that is too damped to count as a plasmon. The lowest zero that is sharp, or has little loss, is the plasmon at 18.97 eV.", "Up to 8 eV, the mean ε₂ of the transitions between bands has a local peak of 53 at 0.8 eV. For light polarised across c, the ε₂ of the transitions between bands is already over 1 at 0.3 eV, the lowest energy that is looked at, so no onset is given. A clear window, in which it stays under 1 just above the plasmon, is looked for only where the plasmon lies under 5 eV.", "At 633 nm, by axis, ε is 4.6 + 20i across c and −1.3 + 22i along c. Depending on the polarisation, it reflects 51% across c and 57% along c, a contrast of 6 points.", "The absorption of a small sphere of it in water has no strong, clear peak between 0.5 and 5 eV, but rises to 44 μm² per μm³ by 5 eV. The sphere's plasmon needs ε₁ near −3.5 and a small ε₂.", "From 5.20 eV to 7.41 eV, ε₁ is negative for one polarisation and positive for another, and that is the widest of several such stretches. But to count as hyperbolic it has to be larger in size than ε₂ in both, and no such range is 0.05 eV wide. Within that stretch it comes nearest at 7.20 eV, where ε is −1.8 + 7.7i across c and 5.4 + 11i along c.", "The remaining notes are on the crystal's structure and ground state.", "The crystal lies 14 meV per atom above another structure of this formula, one from OQMD in space group P4/nmm."]}, "run_times": {"this_property": ["r²SCAN single point with independent-particle optics (6 atoms, 800 k-points, 400-point k-mesh for the optics, 85 bands, k·p interpolation between the k-points): 29 s on 4 vCPUs (AMD EPYC)."]}}